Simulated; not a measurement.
{"material": "amorphous Hf₅₇Al₃₆Zr₇ oxide", "family": "amorphous high-κ oxides", "design": {"base": "Hf", "second": "Al", "second_percent": 36, "third": "Zr", "third_percent": 7, "fourth": null, "fourth_percent": 0, "nitrogen": 0}, "nominal_atomic_percent": {"Al": 12.77, "Hf": 20.21, "O": 64.54, "Zr": 2.48}, "method": "One cell of this glass, which learned potentials quenched from the melt and DFT then relaxed. One cell's values scatter about the glass's. Springs kept the hot anions from pairing. So fast a quench leaves more disorder than a real glass has, and the composition may really crystallise or unmix. VASP then calculated the cells in r²SCAN+rVV10 at one k-point, without spin. A cell counts as relaxed if no force is over 0.15 eV/Å. A learned potential proposes how the ions follow a strain or a field, and directions in which it slides are pinned. That can leave one cell's modulus a fifth too high. The moduli are Voigt's averages, an upper bound. Neighbours are counted within 1.32 times the cation's usual distance to its three nearest anions, and their means are over the cations. The mean bond length averages each kind of bond's median. The formation energy is from the elements' crystals and molecules, whose runs had their own cutoff and k-meshes, with no correction. The electrons' responses are plain r²SCAN's. The spectrum is of independent electrons on a finer mesh, with the empty bands raised by HSE06's shift. Tauc's line is fitted where α is 30,000 to 200,000 per cm, and no gap is given where it ends well below the cells' lowest transitions. The index is at 633 nm, from ε∞ in a finite field, with that spectrum's dispersion.", "check_against_measurements": {"summary": "Against measurements on dense films and bulk glasses of oxides and oxynitrides, this method's mean error, and its root-mean-square error in a change, were: density 1% low and 5% (45 cases); Young's modulus 18% low and 21% (29 cases); index 1% high and 3% (34 cases); dielectric constant κ 3% low and 37% (76 cases); Tauc gap 13% low and 23% (31 cases, and 1 with no value). Over amorphous materials of all sorts, they were 1% high and 2% for 50 bond lengths, and 1% high and 13% for 53 coordination numbers. No formation energy or thermal conductivity was compared.", "properties": {"density": {"bar": "met", "least_change_taken_as_resolved": "12%"}, "Young's modulus": {"bar": "missed, with an error in a change of 21% (23% among films), against a bar of 11% and 64% for predicting no change", "least_change_taken_as_resolved": "26%"}, "refractive index": {"bar": "missed, with an error in a change of 4.1% among films, against a bar of 3.5% and 19% for predicting no change", "least_change_taken_as_resolved": "7%"}, "dielectric constant κ": {"bar": "missed, with an error in a change of 37% (45% among films), against a bar of 15% and 90% for predicting no change", "least_change_taken_as_resolved": "57%"}, "Tauc gap": {"bar": "missed, with an error in a change of 23%, against a bar of 9% and 39% for predicting no change", "least_change_taken_as_resolved": "26%"}, "mean bond length": {"bar": "missed, with an error in a change of 2.7% among films, against a bar of 2% and 22% for predicting no change", "least_change_taken_as_resolved": "4%"}, "mean coordination number": {"bar": "missed, with an error in a change of 13% (15% among films), against a bar of 10% and 69% for predicting no change", "least_change_taken_as_resolved": "17%"}}}, "atoms_in_the_cell": {"Al": 14, "Hf": 21, "O": 67, "Zr": 2}, "density_g_per_cm3": 7.287, "youngs_modulus_gpa": 156.922, "mean_coordination": 5.838, "mean_bond_length_angstrom": 2.028, "formation_energy_ev_per_atom": -3.532, "static_dielectric_constant": 15.628, "refractive_index": 1.968, "tauc_gap_ev": 5.342, "bulk_modulus_gpa": 134.692, "shear_modulus_gpa": 60.085, "electronic_dielectric_constant": 3.772, "hse06_gap_between_levels_at_gamma_ev": 4.735, "failures": [], "structure_from_the_learned_potential": {"cubic_cell_side_angstrom": 10.711, "positions_angstrom": {"Al": [[5.324, 5.154, 6.174], [0.731, 4.702, 8.862], [10.406, 0.677, 7.719], [2.011, 1.911, 8.819], [2.676, 5.019, 1.836], [6.127, 6.079, 3.854], [4.214, 9.889, 5.975], [4.307, 2.155, 6.462], [10.277, 5.272, 1.048], [0.465, 2.918, 0.521], [3.965, 3.927, 8.628], [1.515, 0.66, 2.675], [9.453, 10.206, 2.827], [3.333, 3.471, 4.037]], "Hf": [[8.595, 3.599, 6.686], [8.016, 5.137, 9.42], [8.453, 6.987, 5.971], [0.774, 8.561, 5.795], [1.519, 1.488, 5.451], [1.849, 8.499, 1.773], [8.318, 2.3, 0.848], [5.471, 3.987, 1.16], [5.7, 10.251, 0.48], [6.551, 9.008, 3.504], [2.724, 6.83, 7.878], [9.776, 7.214, 3.164], [9.252, 1.121, 5.123], [10.521, 8.104, 9.078], [10.602, 10.708, 0.09], [6.267, 1.434, 3.942], [3.138, 6.948, 4.317], [7.973, 7.834, 0.47], [3.067, 9.599, 9.413], [4.724, 7.05, 0.625], [5.846, 7.935, 8.294]], "O": [[8.779, 7.045, 9.43], [10.586, 4.375, 7.266], [3.873, 9.047, 0.6], [6.353, 6.46, 10.014], [6.873, 5.28, 5.353], [10.443, 2.836, 5.197], [5.027, 3.394, 9.912], [9.74, 3.534, 1.56], [10.165, 10.132, 8.808], [6.593, 2.586, 2.29], [2.614, 10.025, 2.76], [9.01, 1.51, 7.085], [8.506, 8.754, 2.383], [0.181, 10.566, 6.145], [9.874, 1.854, 10.22], [5.964, 0.026, 2.409], [1.196, 7.796, 3.84], [2.497, 3.313, 5.731], [4.491, 9.307, 7.673], [0.981, 1.813, 7.452], [6.168, 8.322, 1.534], [3.83, 3.683, 2.339], [7.578, 3.289, 8.364], [9.953, 4.789, 9.996], [9.891, 5.758, 4.69], [5.034, 3.785, 7.176], [3.591, 2.226, 8.2], [3.002, 8.666, 5.463], [10.119, 7.694, 7.056], [9.014, 0.574, 1.54], [3.861, 5.266, 0.404], [2.082, 4.972, 3.713], [4.543, 0.344, 9.78], [3.912, 7.517, 9.419], [7.609, 7.19, 4.024], [3.237, 0.664, 6.071], [4.418, 5.251, 4.645], [2.249, 1.966, 3.645], [8.039, 10.674, 4.034], [1.033, 6.464, 9.052], [9.49, 8.958, 0.021], [5.115, 7.617, 4.021], [7.109, 8.119, 6.82], [2.592, 4.857, 8.214], [3.173, 6.864, 2.192], [7.334, 3.998, 0.225], [1.372, 8.85, 10.497], [4.744, 6.466, 7.202], [4.763, 2.485, 4.71], [0.015, 0.61, 3.796], [0.238, 9.724, 1.976], [8.751, 6.227, 1.492], [8.24, 5.496, 7.391], [6.918, 1.099, 10.46], [5.738, 1.214, 7.029], [1.836, 6.441, 6.017], [1.088, 1.407, 1.181], [0.386, 6.837, 1.659], [1.388, 3.241, 9.706], [1.202, 4.476, 1.128], [5.549, 10.234, 4.851], [5.863, 5.702, 2.125], [9.685, 8.537, 4.75], [7.751, 2.482, 5.032], [1.738, 8.671, 7.87], [1.772, 0.402, 9.588], [6.624, 9.045, 9.845]], "Zr": [[0.796, 4.672, 5.4], [5.917, 1.837, 8.851]]}}, "structure_relaxed_by_dft": {"cubic_cell_side_angstrom": 10.703, "positions_angstrom": {"Al": [[5.299, 5.159, 6.147], [0.723, 4.696, 8.863], [10.504, 0.634, 7.734], [2.026, 1.932, 8.796], [2.672, 5.005, 1.831], [6.162, 6.143, 3.803], [4.195, 9.888, 5.975], [4.356, 2.159, 6.498], [10.271, 5.248, 1.056], [0.458, 2.883, 0.527], [4.001, 3.951, 8.649], [1.585, 0.724, 2.679], [9.492, 10.11, 2.922], [3.371, 3.533, 4.075]], "Hf": [[8.673, 3.44, 6.78], [7.986, 5.091, 9.433], [8.365, 6.843, 5.994], [0.787, 8.567, 5.707], [1.547, 1.52, 5.439], [1.863, 8.492, 1.744], [8.318, 2.251, 0.908], [5.497, 3.985, 1.183], [5.634, 10.226, 0.514], [6.534, 9.041, 3.491], [2.696, 6.82, 7.853], [9.786, 7.282, 3.102], [9.297, 1.059, 5.127], [10.45, 8.089, 9.007], [10.561, 10.652, 0.115], [6.282, 1.443, 3.991], [3.141, 6.936, 4.303], [7.923, 7.816, 0.453], [3.024, 9.586, 9.384], [4.693, 7.035, 0.604], [5.82, 7.927, 8.285]], "O": [[8.709, 7.022, 9.358], [10.57, 4.383, 7.268], [3.803, 9.015, 0.593], [6.314, 6.423, 9.995], [6.812, 5.351, 5.283], [10.413, 2.849, 5.216], [5.068, 3.395, 9.928], [9.745, 3.511, 1.584], [10.112, 10.101, 8.801], [6.601, 2.59, 2.341], [2.607, 10.027, 2.756], [9.065, 1.412, 7.108], [8.415, 8.775, 2.317], [0.268, 10.575, 6.144], [9.846, 1.822, 10.247], [5.921, 0.05, 2.428], [1.246, 7.749, 3.803], [2.466, 3.368, 5.73], [4.459, 9.301, 7.665], [0.998, 1.861, 7.423], [6.104, 8.319, 1.535], [3.864, 3.717, 2.37], [7.627, 3.184, 8.468], [9.931, 4.784, 9.993], [9.901, 5.904, 4.683], [5.061, 3.81, 7.191], [3.617, 2.251, 8.217], [2.986, 8.672, 5.449], [10.038, 7.74, 6.912], [9.068, 0.559, 1.635], [3.855, 5.24, 0.392], [2.049, 4.979, 3.685], [4.489, 0.336, 9.797], [3.884, 7.509, 9.392], [7.652, 7.261, 4.046], [3.262, 0.695, 6.092], [4.343, 5.22, 4.652], [2.312, 2.018, 3.647], [7.998, 0.002, 4.04], [0.985, 6.465, 8.994], [9.466, 8.894, 10.701], [5.119, 7.613, 4.026], [7.092, 8.078, 6.818], [2.599, 4.856, 8.249], [3.185, 6.844, 2.177], [7.364, 3.987, 0.287], [1.333, 8.847, 10.457], [4.719, 6.478, 7.168], [4.787, 2.52, 4.761], [0.099, 0.674, 3.791], [0.208, 9.613, 1.969], [8.75, 6.235, 1.48], [8.134, 5.359, 7.363], [6.896, 1.049, 10.537], [5.777, 1.214, 7.065], [1.823, 6.442, 5.997], [1.122, 1.362, 1.149], [0.407, 6.801, 1.63], [1.344, 3.219, 9.691], [1.209, 4.44, 1.114], [5.536, 10.239, 4.866], [5.875, 5.728, 2.103], [9.846, 8.887, 4.433], [7.784, 2.451, 5.113], [1.696, 8.654, 7.83], [1.711, 0.394, 9.479], [6.562, 9.023, 9.853]], "Zr": [[0.78, 4.685, 5.363], [5.936, 1.807, 8.902]]}}, "run_times": ["melt and quench on the learned potential PET-MAD-S 1.6 (with VASP's single points, to correct its pressure), 6 runs (99 to 104 atoms): 6,764 to 10,168 s each on 4 vCPUs (AMD EPYC).", "r²SCAN+rVV10 relaxation in VASP, 6 runs (99 to 104 atoms): 363 to 1,380 s each on 16 vCPUs (AMD EPYC, Intel Xeon).", "r²SCAN response to a field in VASP, 4 runs (99 to 104 atoms): 1,515 to 2,957 s each on 16 vCPUs (AMD EPYC).", "r²SCAN+rVV10 force constants in VASP, 4 runs (99 to 104 atoms): 674 to 920 s each on 16 vCPUs (AMD EPYC, Intel Xeon).", "r²SCAN+rVV10 elastic constants in VASP, 6 runs (99 to 104 atoms): 789 to 1,948 s each on 16 vCPUs (AMD EPYC, Intel Xeon).", "HSE06 levels in VASP, 4 runs (99 to 104 atoms): 140 to 314 s each on 16 vCPUs (AMD EPYC, Intel Xeon).", "r²SCAN optical spectrum in VASP, 4 runs (99 to 104 atoms): 395 to 985 s each on 16 vCPUs (AMD EPYC, Intel Xeon).", "r²SCAN response to a field in VASP (again, by damped steps, as the Born charges had missed their sum rule) (104 atoms): 3,103 s on 16 vCPUs (Intel Xeon)."]}